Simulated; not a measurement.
{"formula": "LiZnNbO4", "space_group": "P4_322", "property": "dielectric response", "method": {"name": "r²SCAN perturbation theory, at 0 K", "program": "dft", "known_error": "In our tests against measurements, in r²SCAN, electronic permittivities under 5, in transition metals' compounds, were typically 10% off (4 crystals), and static ones under 20 were 4% off (85, mostly measured at room temperature)."}, "notes": ["The indices and the reflectance, at normal incidence, hold well below the gap and above the vibrations, and the polarisability is by Clausius and Mossotti's relation. A single permittivity is a mean over directions, and the single index and the reflectance follow from the mean electronic permittivity. The principal indices are listed lowest first, and the birefringence is their spread.", "Tensors have x along a and y in the plane of a and b, and a Born tensor is that of the atom at its site's listed position, with a row for each direction of the field. An element's sites are numbered in the structure's order.", "The listed frequencies are harmonic, at Γ and transverse, with each degenerate set given once. Stability away from Γ wasn't calculated.", "The static permittivity is for a cell that keeps its shape, so it leaves out any part from a piezoelectric strain.", "The remaining notes are on the crystal's structure and ground state.", "In a wide-gap oxide of Ti, V, Nb, Ta, Mo or W, the gap in r²SCAN is typically 0 to 15% below the measured edge of absorption, by our tests."], "structure": {"cell": {"a": 6.075, "c": 8.356}, "sites": [["Li", "4a", 0, 0.2153, 0], ["Zn", "4c", 0.2589, 0.2589, 0.625], ["Nb", "4b", 0.5, 0.2128, 0], ["O", "8d", 0.0163, 0.2631, 0.2529], ["O", "8d", 0.2657, 0.4816, 0.0159]], "relaxed_in": "r²SCAN", "starting_structure": "a measured one from the Crystallography Open Database"}, "values": {"static_permittivity": 16.2, "electronic_permittivity": 4.22, "ionic_permittivity": 12.0, "refractive_index": 2.05, "principal_refractive_indices": [2.038, 2.038, 2.083], "birefringence": 0.045, "reflectance_below_the_gap": 0.119, "electronic_polarisability_Å3_per_formula_unit": 9.52, "static_permittivity_tensor": [[14.3, 0, 0], [0, 14.3, 0], [0, 0, 20.0]], "electronic_permittivity_tensor": [[4.15, 0, 0], [0, 4.15, 0], [0, 0, 4.34]], "born_charges_e": [{"site": "Li", "mean": 1.07, "tensor": [[1.38, 0, 0.29], [0, 0.82, 0], [0.19, 0, 1.02]]}, {"site": "Zn", "mean": 2.44, "tensor": [[2.43, -0.26, -0.33], [-0.26, 2.43, 0.33], [0.21, -0.21, 2.46]]}, {"site": "Nb", "mean": 5.63, "tensor": [[5.36, 0, -0.59], [0, 5.52, 0], [-0.92, 0, 6.0]]}, {"site": "O1", "mean": -2.16, "tensor": [[-2.73, -1.14, 0.32], [-0.96, -2.32, 0.15], [0.35, 0.02, -1.41]]}, {"site": "O2", "mean": -2.42, "tensor": [[-1.83, 0.61, 0.47], [0.62, -2.09, -0.01], [0.56, 0, -3.32]]}], "infrared_active_frequencies_cm-1": [90, 120, 121, 135, 153, 167, 169, 196, 205, 231, 246, 275, 276, 296, 300, 323, 330, 380, 401, 411, 431, 437, 444, 476, 503, 524, 599, 649, 679, 717, 792], "permittivity_that_each_adds": [0.19, 0.08, 0.69, 0.07, 0.09, 0.92, 0.14, 1.41, 0.01, 1.44, 0.0, 0.74, 0.26, 1.05, 0.49, 0.01, 1.16, 0.06, 0.75, 0.07, 0.0, 0.5, 0.04, 0.12, 0.07, 0.76, 0.03, 0.63, 0.03, 0.08, 0.07], "other_optical_frequencies_cm-1": [90, 102, 117, 134, 152, 190, 220, 240, 243, 252, 267, 267, 288, 295, 315, 343, 384, 409, 448, 453, 462, 479, 492, 520, 572, 613, 656, 727, 759, 810], "highest_polar_longitudinal_frequency_cm-1": 835}, "measured": ["The measured static permittivity is about 14.6, by microwave resonance, on a dense ceramic (Pang and Zhou, Materials Letters, 2010).", "A static permittivity can change greatly with temperature where a phonon is soft.", "Measured: highest zone-centre phonon 816.1 cm⁻¹ (powder, Raman at room temperature).", "Measured: static permittivity 15.6 (powder, microwave dielectric measurement)."], "ground_state": {"method": "r²SCAN", "program": "dft", "energy_above_hull_meV_per_atom": 0, "magnetic_order": "none"}, "notes_on_the_results": {"notes": ["Of the 12.0 that the ions add to the mean permittivity, 1.44 comes from the vibration at 231 cm⁻¹ (kinetic energy 48% O, 25% Zn and 20% Nb), 1.41 from that at 196 cm⁻¹ (63% O and 34% Zn) and 1.16 from that at 330 cm⁻¹ (60% O, 17% Zn, 13% Nb and 10% Li). The lowest vibration that adds 0.1 or more is at 90 cm⁻¹ (61% Nb and 19% O), and adds 0.19. The polar vibrations' mean frequency, weighted by what each adds and taken over inverse squares, is 223 cm⁻¹.", "The lowest optical vibration's kinetic energy is 61% Nb and 19% O, and the highest one's 95% O."]}, "run_times": {"this_property": ["r²SCAN DFPT Γ-point phonons, permittivity and Born charges with their ground state (28 atoms, 36 k-points, further k-points of its own for the field's response): 75 s on 16 vCPUs (AMD EPYC)."]}}